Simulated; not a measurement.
{"formula": "NaLi2RhF6", "space_group": "R3", "property": "refractive index and optical absorption", "method": {"name": "r²SCAN by independent particles, moved to HSE06's gap, without excitons, local fields, phonons or spin–orbit coupling", "program": "dft", "known_error": "In our tests on 54 crystals with direct gaps over 1.2 eV, it missed the refractive index measured below the gap by 3% on average, while Abbe numbers were about a quarter too high, and absorption near the edge was often only half the measured."}, "notes": ["If this gap lies between the filled and the empty d levels of Rh, excitations within that shell can absorb light far below it.", "The onsets share the error of HSE06's gap. In our tests on 13 compounds of Ru, Rh or Os without moments, to which it gave under 2.3 eV, HSE06's gap was always wider than the measured one, by 0.35 eV on average.", "Coordinates of k are in the reciprocal axes of the conventional cell.", "The remaining notes are on the crystal's structure and ground state.", "In our tests on compounds of Rh, Ir, Pd, Pt or Au with oxygen or a halogen, the gap in r²SCAN was typically 30 to 50% narrower than HSE06's, which may itself be too wide."], "caution": "Some of these results are doubtful; see the notes after them.", "values": {"refractive_index_at_long_wavelengths": 1.53, "electronic_permittivity": 2.33, "refractive_index_at_589_nm": 1.54, "birefringence_at_long_wavelengths": 0.006, "birefringence_at_589_nm": 0.006, "abbe_number": 56, "onset_of_direct_absorption_at_1_per_μm_eV": 4.75, "onset_above_band_gap_eV": 0.04, "onset_of_direct_absorption_at_10_per_μm_eV": 7.85, "direct_absorption_at_589_nm_per_μm": 0, "efficiency_of_an_ideal_solar_cell_0.5_μm_thick_by_direct_absorption_percent": 0.0}, "structure": {"cell": {"a": 5.182, "c": 14.384}, "sites": [["Na", "3a", 0, 0, 0], ["Li", "3a", 0, 0, 0.202], ["Li", "3a", 0, 0, 0.7199], ["Rh", "3a", 0, 0, 0.5118], ["F", "9b", 0.0058, 0.3364, 0.1049], ["F", "9b", 0.0476, 0.696, 0.2616]], "relaxed_in": "r²SCAN", "starting_structure": "a calculated one from the Alexandria database"}, "ground_state": {"method": "r²SCAN", "program": "dft", "energy_above_hull_meV_per_atom": 26, "magnetic_order": "none"}, "notes_on_the_results": {"notes": ["Every transition is moved up by 1.91 eV, which makes the least direct gap 4.72 eV, as in HSE06. That is also its band gap.", "The transition across r²SCAN's least direct gap, at the zone-boundary point k = (0, 0.5, 1), is forbidden or nearly so: its Kane energy 2|p|²/m is under 0.01 eV. No transition at that point up to 3.0 eV higher has a mean Kane energy of 1 eV.", "Up to 12 eV, the mean ε₂, smoothed by 0.1 eV, has peaks of 0.26 at 4.9 eV, 4.2 at 8.5 eV and 4.7 at 9.1 eV.", "Spin–orbit coupling, which is left out, narrows the least direct gap by 0.08 eV, and may move the onsets by as much."]}, "run_times": {"this_property": ["HSE06 single point with band energies (10 atoms, 98 k-points, bands at 5 k-points): 21 s on 16 vCPUs (Intel Xeon).", "r²SCAN single point with independent-particle optics (10 atoms, 196 k-points, 69 bands, k·p interpolation between the k-points): 44 s on 4 vCPUs (Intel Xeon).", "r²SCAN single point with independent-particle optics (10 atoms, 196 k-points, 1 k-point for the optics, 21 empty bands): 17 s on 4 vCPUs (Intel Xeon).", "Together these used 9.7 vCPU-minutes."]}}